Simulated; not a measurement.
{"formula": "Co3SnN", "space_group": "Fd-3m", "property": "Bader charges", "method": {"name": "r²SCAN, with Bader's analysis of the density", "program": "our DFT code", "known_error": "In our tests on over 100 crystals, our DFT code's and VASP's mean charges of an element differed by 0.01 e in the median, and by about 0.3 e at most, in perchlorates, where our DFT code's match a calculation with all the electrons."}, "notes": ["A Bader charge is not an oxidation state: in a salt it's usually smaller, and in an alloy it also counts how the atoms share the space.", "Our own script averages the atoms' charges, and gives any maximum of the density on a bond between two like atoms of a non-metal or metalloid to those atoms.", "Electrons between the atoms, as in an electride, count as an atom's unless the density has a maximum there.", "The values leave out spin–orbit coupling.", "The remaining notes are on the crystal's structure and ground state.", "A non-collinear magnetic order, of which none was calculated, may be lower.", "r²SCAN can give a metal moments that are too large, or that the real one lacks, and can choose the wrong order.", "r²SCAN puts the magnetic metals Cr, Fe and Co too low in energy beside many of their compounds, so this crystal's energy above the hull may be too high."], "caution": "The crystal's structure or ground state is in some doubt; see the notes after the results.", "values": {"mean_charges_e": {"Co": 0.32, "Sn": 0.33, "N": -1.3}, "mean_basin_volumes_Å3": {"Co": 11.2, "Sn": 20.4, "N": 7.9}}, "structure": {"origin_choice": 2, "cell": {"a": 9.965}, "sites": [["Co", "48f", 0.4364, 0.125, 0.125], ["Sn", "16c", 0, 0, 0], ["N", "16d", 0.5, 0.5, 0.5]], "relaxed_in": "r²SCAN", "starting_structure": "a calculated one from the Open Quantum Materials Database"}, "ground_state": {"method": "r²SCAN", "program": "our DFT code", "energy_above_hull_meV_per_atom": 42, "magnetic_order": "antiferromagnetic"}, "notes_on_the_results": {"notes": ["The remaining notes are on the crystal's structure and ground state.", "In its magnetic order, a distortion strains the crystal by up to 0.3% and shifts atoms by up to 0.01 Å, which is averaged out in the structure that is given."]}, "run_times": {"this_property": ["Our DFT code, r²SCAN single point with Bader charges (20 atoms, 7×7×7 k-mesh, spin-polarised): 1.8 min on 16 vCPUs (AMD EPYC)."]}}